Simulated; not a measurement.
{"formula": "Y2Cu12Al5", "space_group": "R-3m", "property": "relaxed structure and formation energy", "method": {"name": "r²SCAN", "program": "dft", "known_error": "On alloys and other crystals with few anions or none in our tests, it missed measured formation enthalpies by 0.05 eV per atom and volumes by 1.5% on average. Its competing phases and elements may have used any of our builds. Put on one zero, their energies agreed within 0.13 meV per atom in nine of ten, but about one magnetic run in fifty ended in another state."}, "notes": ["A learned potential took the relaxation's first steps, and DFT finished it. No distortion of lower symmetry was looked for, except any that an order of spins or orbitals brings, so the crystal may be unstable against one.", "The hull is built from a list of measured and predicted phases of these elements, in the same method. Most of those were relaxed by a learned potential and then loosely by DFT, which in a few left the potential's cell as it was.", "In our tests the cohesive energies of 22 transition metals missed by 0.4 eV per atom on average, and a compound carries its elements' errors in proportion.", "The states at the Fermi level are averaged over about 0.1 eV.", "A label such as Cu1 counts that element's sites, in the structure's order.", "The formation energy is relative to hcp Y (ferromagnetic in r²SCAN, unlike the real metal; the moments lower that metal by about 40 meV per Y atom), fcc Cu and fcc Al.", "Our list of phases has no other structure of this formula, so none was compared."], "structure": {"cell": {"a": 8.603, "c": 12.672}, "sites": [["Y", "6c", 0, 0, 0.3483], ["Cu", "18f", 0.294, 0, 0], ["Cu", "18h", 0.1665, 0.8335, 0.1808], ["Al", "6c", 0, 0, 0.099], ["Al", "9d", 0.5, 0, 0.5]], "relaxed_in": "r²SCAN", "before_relaxation": {"source": "a calculated one from the Alexandria database", "space_group": "R-3m", "cell": {"a": 8.691, "c": 12.798}, "sites": [["Y", "6c", 0, 0, 0.3469], ["Cu", "18f", 0.2952, 0, 0], ["Cu", "18h", 0.1663, 0.8337, 0.1817], ["Al", "6c", 0, 0, 0.0983], ["Al", "9d", 0.5, 0, 0.5]]}}, "values": {"formation_energy_eV_per_atom": -0.28, "energy_above_hull_meV_per_atom": 49, "cohesive_energy_eV_per_atom": 4.12, "band_gap_eV": 0.0, "states_at_fermi_level_per_eV_per_atom": 0.44, "unenhanced_sommerfeld_coefficient_mJ_per_K2_per_mol_of_atoms": 1.05, "density_g_per_cm3": 6.6, "volume_Å3_per_atom": 14.25, "magnetic_order": "none", "dimensions_of_bonding": 3, "is_polar": false, "nearest_neighbours_Å": {"Cu–Al": 2.48, "Al–Al": 2.51, "Y–Cu": 3.04}, "neighbours": {"Y": "15 Cu at 3.04 to 3.27 Å and 4 Al (1 at 3.16 and 3 at 3.39 Å)", "Cu1": "4 Al (2 at 2.48 and 2 at 2.82 Å), 6 Cu (2 at 2.53, 2 at 2.62 and 2 at 2.63 Å) and 2 Y at 3.06 Å [distorted icosahedron]", "Cu2": "3 Al (2 at 2.49 and 1 at 2.69 Å), 6 Cu (2 at 2.51, 2 at 2.62 and 2 at 2.63 Å) and 3 Y (1 at 3.04, 1 at 3.25 and 1 at 3.27 Å) [distorted icosahedron]", "Al1": "4 Al (1 at 2.51 and 3 at 2.63 Å), 9 Cu (3 at 2.69 and 6 at 2.82 Å) and 1 Y at 3.16 Å", "Al2": "8 Cu (4 at 2.48 and 4 at 2.49 Å), 2 Al at 2.63 Å and 2 Y at 3.39 Å [icosahedron]"}, "shortest_distances_of_other_pairs_Å": {"Y–Y": 3.84}, "lowest_mixture_of_other_formulas": [{"formula": "YCu4Al", "space_group": "Cmmm", "share_of_atoms": 0.464, "formation_energy_eV_per_atom": -0.332, "structure_is_by_analogy": true}, {"formula": "YCu6Al5", "space_group": "Fddd", "share_of_atoms": 0.334, "formation_energy_eV_per_atom": -0.411, "structure_is_by_analogy": true}, {"formula": "Cu10Al3", "space_group": "P6_3/m", "share_of_atoms": 0.201, "formation_energy_eV_per_atom": -0.188, "structure_is_by_analogy": true}], "energy_above_that_mixture_meV_per_atom": 49}, "notes_on_the_results": {"notes": ["The relaxed crystal is itself among the listed phases, one from Alexandria.", "No lower state came from starting with parallel spins."]}, "run_times": {"relaxation_and_ground_state": ["The learned potential PET-MAD, first guess at the structure, which DFT may not use (19 atoms): 14 s on 4 vCPUs (AMD EPYC).", "r²SCAN single point, 4 runs (19 atoms): from 20 s (112 k-points, light settings) to 42 s (50 k-points, spin-polarised) on 4 vCPUs (Intel Xeon), summing to 2.2 min.", "r²SCAN single point (19 atoms, 400 k-points): 20 s on 16 vCPUs (Intel Xeon).", "r²SCAN relaxation, 2 runs (19 atoms): 12 s (175 k-points, 5 steps) and 16 s (400 k-points, 4 steps) on 16 vCPUs (Intel Xeon).", "r²SCAN single point with band energies (19 atoms, 175 k-points, bands at 98 k-points): 32 s on 16 vCPUs (Intel Xeon).", "Together these used 31 vCPU-minutes."]}}